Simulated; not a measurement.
{"formula": "YbCu3Fe4O12", "space_group": "Im-3", "property": "optical response and colour of a metal", "method": {"name": "r²SCAN+U (U = 3 eV on Cu and 2.5 eV on Fe)", "program": "dft", "known_error": "In our tests on 21 metals, its reflectance near 633 nm missed the measured one by 4 percentage points in the median, but by 19 to 28 in copper, TiN and AuAl₂, and in an earlier test by 38 in VN."}, "notes": ["The spectrum is that of independent particles, without local fields or spin–orbit coupling. The free electrons' damping isn't calculated, but taken as 0.1 eV. The transitions between bands are smeared by 0.1 eV, and their lifetimes, which would smooth peaks and dips, are left out.", "These are the figures of the magnetic order that is given, and can change much with that order. The plasma energy and colour can be far off if the moments are false. Correlation, which makes the electrons of a narrow f band heavier, is left out, so the real plasma energies are probably lower. r²SCAN+U misplaces the f levels of Yb, so the transitions from or to them are unreliable.", "The remaining notes are on the crystal's structure and ground state.", "The measured crystal that matches it was made under high pressure, and may be only metastable at normal pressure.", "r²SCAN binds trivalent Yb too weakly, by about 0.6 eV for each Yb atom beyond its usual error, and divalent YbCl₂ by 0.4, in our tests against measurement. It also puts Yb's filled 4f levels too high, which narrows the gap of a compound of divalent Yb or closes it.", "r²SCAN+U can choose the wrong magnetic order, or give one to a crystal that really has none."], "caution": "The crystal's structure or ground state is in some doubt; see the notes after the results.", "structure": {"cell": {"a": 7.359}, "sites": [["Yb", "2a", 0, 0, 0], ["Cu", "6b", 0, 0.5, 0.5], ["Fe", "8c", 0.25, 0.25, 0.25], ["O", "24g", 0, 0.1652, 0.3075]], "relaxed_in": "r²SCAN+U (U = 3 eV on Cu and 2.5 eV on Fe)", "starting_structure": "a measured one from the Crystallography Open Database"}, "values": {"unscreened_plasma_energy_of_free_electrons_eV": null, "reflectance_percent": null, "colour_CIELAB": null}, "ground_state": {"method": "r²SCAN+U", "program": "dft", "energy_above_hull_meV_per_atom": 59, "magnetic_order": "ferrimagnetic", "kind_of_order_is_decided_in_this_method": false}, "notes_on_the_results": {"notes": ["The spectrum's k-mesh missed this metal's free electrons, so these figures lack their part, are false at low photon energies, and aren't given as values.", "The free electrons' plasma energy is 0.00 eV. With the transitions between bands, the lowest plasmon lies at 5.40 eV, where the mean ε₁ rises through zero and ε₂, with the free electrons' part, is 2.1. With such a loss a zero counts only if its width is under a fifth of its energy, and this one's width is 0.92 eV.", "The transitions between bands give a mean ε₂ of 2.8 at 0.5 eV, 2.8 at 1 eV, 5.4 at 2 eV, 5.4 at 3 eV and 4.3 at 5 eV. Up to 8 eV, it has local peaks of 17 at 1.3 eV and 11 at 4.2 eV. It is already over 1 at 0.3 eV, the lowest energy that is looked at, so no onset is given. A clear window, in which it stays under 1 just above the plasmon, is looked for only where the plasmon lies under 5 eV.", "At 633 nm (1.96 eV) the mean ε is 2.9 + 5.8i, which carries no surface plasmon at this wavelength, so that the quality −ε₁/ε₂ counts as 0, and a flat surface reflects 27%, as a mean over polarisations.", "It reflects 23% at 450 nm, 20% at 550 nm and 28% at 650 nm, with a dip to 20% at 544 nm. In daylight that is a lightness L* of 54, with a* = 9 (red is positive and green negative) and b* = −3 (yellow is positive and blue negative), for a chroma of 9.", "An opaque piece absorbs 68% of sunlight (AM1.5G), and a free film 10 nm thick would pass 64% of daylight.", "A sphere of it in water, far smaller than the wavelength, has a cross-section for absorption, in μm² for each μm³, of 13 from 400 to 700 nm and 6.4 from 700 to 1350 nm, as means over photon energy. Between 0.5 and 5 eV its most prominent peak is at 1.96 eV, where it is 16 and ε is 2.6 + 5.6i for the polarisation that absorbs most. By 5 eV it has risen further, to 93. The sphere's plasmon needs ε₁ near −3.5 and a small ε₂.", "From 800 to 2500 nm the transitions between bands give a mean ε₂ of 7.4. Within that range their ε₂ is 2.8 at 0.5 eV, 1.2 at 0.75 eV, 2.8 at 1 eV, 16 at 1.25 eV and 13 at 1.5 eV.", "The remaining notes are on the crystal's structure and ground state.", "The magnetic order is undecided, since the runs disagree on how the lowest states rank.", "In its magnetic order, a distortion shifts atoms by up to 0.01 Å, which is averaged out in the structure that is given.", "The electrons with a U may settle in several states, and the search for others didn't end, so a lower one may have been missed.", "The ground state's Fermi level lies about 0.1 eV below a gap of about 0.8 eV, with 2 holes between them for every 40 atoms.", "The crystal comes out as a metal with its U, which suits insulators: a U favours moments, and an order of charges or orbitals that would open a gap can be missed.", "A further run with spin–orbit coupling ended with markedly other moments than the ground state's, which may or may not be the coupling's doing."]}, "run_times": {"this_property": ["r²SCAN+U single point with independent-particle optics, with its SCF unconverged (40 atoms, 250 k-points, 184 empty bands, spin-polarised): 33 min on 16 vCPUs (AMD EPYC).", "r²SCAN+U single point with independent-particle optics (40 atoms, 250 k-points, 184 empty bands, k·p interpolation between the k-points, spin-polarised): 2.1 h on 16 vCPUs (AMD EPYC).", "Together these used 42 vCPU-hours."]}}